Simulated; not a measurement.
{"molecule": "InCl2(NSi2H6)", "what": "The cross section and rate for the ionisation of dichloro(disilylamido)indium by electrons, with its polarisability, in the gas", "formula": "H6Cl2InNSi2", "ligands": {"NSi2H6": "disilylamido"}, "about": "Each species is calculated as one molecule in vacuum, in its lowest form found. Molecules are chosen to fill series, and some have never been made.", "series": ["The ions of MCl2(NSi2H6), in the gas", "The ions of InCl2X, in the gas"], "method": {"structure": "The lowest form found of the neutral, a singlet, from starts that the learned potential OrbMol-v2 proposed. It was relaxed in ωB97X-D3(BJ), in PySCF.", "cross_section": "The binary-encounter-Bethe (BEB) model of Kim and Rudd (Phys. Rev. A 50, 3954), a formula with no fitted constant, on the binding and kinetic energies of Hartree–Fock orbitals from PySCF 2.15.1. Those are in def2-TZVP. The level with the largest share (98%) of the orbital that ωB97X-D3(BJ)'s ion lacks is moved to ωB97M-V's vertical ionisation energy, as is any that lies above that, and the others keep Hartree–Fock's energies, which are often too deep. The rates depend strongly on those levels, so they're rougher than the peak. It's the total over all the ions that a collision gives, but leaves out excitation followed by autoionisation. Orbitals of like energies are listed together. Atoms beyond Ne have that basis uncontracted, and SBKJC core potentials, after Huo and Kim (Chem. Phys. Lett. 319, 576). Ionisation from those cores is left out.", "on_G₀W₀'s_levels": "The same sum, on ωB97X-D3(BJ)'s orbitals in that basis, with their binding energies from PySCF's G₀W₀ (density-fitted, by analytic continuation), and with no level moved. Each estimates a band of the photoelectron spectrum, without spin–orbit coupling, though beyond about 20 eV a real band often breaks up into satellites. Levels that DFT puts deeper than 40 eV only keep DFT's energies, and are marked so. A level's make-up is Löwdin's, in the free atoms' orbitals.", "dipole_and_polarisability": "ωB97M-V without its VV10 term, in PySCF, with all electrons in x2c-TZVPPall and diffuse functions. The polarisability is the electronic part alone, from the dipole in small static fields."}, "checks_against_measurements": ["On 13 measured peak cross sections of main-group molecules (etchants, CO2 and halides of Si, Ga, Ge and Sn), BEB on Hartree–Fock's levels is off by a mean of 1.54 Å² (20.6%), and it misses the limits that were set beforehand (20% in values, 50% in their differences, and 85% of those with the right sign). Its mean signed error is -9.8%, and its largest is 3.71 Å². Its differences between related molecules are 38% off, and 10 of the 11 that are clearly not zero have the right sign. On those 13, BEB on G₀W₀'s levels is off by 22.7%, and misses the limits too. On 7 more (alcohols, oxides of nitrogen and C2H2), which are too few to judge, the two are off by 12.5% and 20.6%, or 16.1% and 19.5% with a rough value for SiMe4.", "The rates, and the cross sections away from the peak, aren't checked.", "On 240 measured photoelectron bands up to 20 eV, of 50 small closed-shell molecules with no metal (matched in order), G₀W₀ is off by a mean of 0.24 eV (1.6%) and at most 1.0 eV, which passes the limit of 3% that was set beforehand. On 58 measured first bands of closed shells, many with heavy atoms, G₀W₀ is off by a mean of 0.15 eV (1.3%) and at most 0.5 eV, which passes the limit of 3% that was set beforehand. Radicals' aren't checked.", "On 16 measured polarisabilities (of hydrides, halides, three metallocenes and OsO4), ωB97M-V is off by a mean of 0.31 Å³ (3.6%), which passes the limit of 6% that was set beforehand, as do its trends. It had no case like this one, so this counts as unchecked."], "vertical_ionisation_energy_eV": {"ωB97M-V": 9.87, "PBE0-D3(BJ)": 9.61, "r²SCAN-D4": 9.46, "B2GP-PLYP-D3(BJ)": 9.92, "CCSD(T)": 10.0}, "Hartree–Fock_orbitals_[binding_eV,kinetic_eV,electrons]": [[11.2, 32.6, 2, "moved to the ionisation energy"], [12.3, 31.4, 2], [12.5, 24.1, 4], [12.9, 21.6, 4], [13.1, 19.1, 2], [13.3, 15.0, 2], [13.5, 26.7, 2], [14.6, 20.7, 4], [14.9, 27.0, 2], [16.3, 24.0, 2], [18.9, 16.5, 2], [20.4, 15.5, 2], [28.2, 58.1, 2], [28.5, 64.3, 2], [29.0, 88.2, 2], [29.8, 122.6, 4], [30.7, 77.9, 4], [31.4, 72.0, 2], [99.2, 89.6, 6], [146.4, 59.6, 2], [423.2, 601.9, 2]], "BEB_cross_section_Å²": {"10 eV": 0.0173, "12 eV": 0.294, "15 eV": 2.17, "20 eV": 6.83, "30 eV": 13.1, "50 eV": 18.0, "70 eV": 18.9, "100 eV": 18.2, "200 eV": 14.3, "500 eV": 8.41, "1000 eV": 5.11}, "its_peak": {"eV": 71, "Å²": 18.9}, "BEB_rate_coefficient_for_Maxwellian_electrons_m³_per_s": {"kT = 2 eV": {"value": 3.2e-16, "with_the_methods'_highest_and_lowest_ionisation_energies": [3.1e-16, 3.5e-16]}, "kT = 3 eV": {"value": 3.1e-15, "with_the_methods'_highest_and_lowest_ionisation_energies": [3.1e-15, 3.3e-15]}, "kT = 5 eV": {"value": 2.3e-14, "with_the_methods'_highest_and_lowest_ionisation_energies": [2.3e-14, 2.4e-14]}, "kT = 10 eV": {"value": 1.3e-13, "with_the_methods'_highest_and_lowest_ionisation_energies": [1.3e-13, 1.3e-13]}}, "on_G₀W₀'s_levels": {"G₀W₀_levels_[binding_eV,kinetic_eV,electrons,make-up]": [[10.3, 34.0, 2, "59% N 2p, 32% H 1s"], [11.5, 32.1, 2, "53% Cl 3p, 25% N 2p"], [11.8, 24.5, 4, "92% Cl 3p"], [12.3, 21.6, 4, "60% Cl 3p"], [12.4, 19.6, 2, "41% H 1s, 31% Cl 3p"], [12.7, 28.6, 2, "73% Cl 3p"], [12.8, 15.1, 2, "58% H 1s, 36% Si 3p"], [13.6, 19.8, 2, "35% Si 3p, 29% H 1s"], [13.8, 22.0, 2, "40% Cl 3p"], [13.8, 26.4, 2, "35% N 2p, 23% H 1s"], [15.3, 24.1, 2, "28% Cl 3p, 21% In 5s"], [17.5, 18.3, 2, "38% H 1s, 31% Si 3s"], [18.6, 15.3, 2, "41% Si 3s, 29% H 1s"], [24.2, 70.0, 2, "46% In 4d, 43% Cl 3s"], [24.5, 79.3, 2, "52% In 4d, 28% Cl 3s"], [25.0, 88.9, 2, "61% In 4d"], [26.1, 121.0, 4, "100% In 4d"], [26.4, 63.2, 4, "50% In 4d, 42% Cl 3s"], [26.8, 68.0, 2, "42% N 2s, 35% In 4d"], [86.8, 89.8, 6, "100% In 4p", "DFT's"], [129.9, 60.4, 2, "99% In 4s", "DFT's"], [392.2, 601.4, 2, "100% N 1s", "DFT's"]], "BEB_cross_section_Å²": {"12 eV": 0.285, "15 eV": 3.02, "20 eV": 8.23, "30 eV": 15.0, "50 eV": 20.2, "70 eV": 21.0, "100 eV": 20.1, "200 eV": 15.7, "500 eV": 9.18, "1000 eV": 5.56}, "its_peak": {"eV": 69, "Å²": 21.0}, "BEB_rate_coefficient_for_Maxwellian_electrons_m³_per_s": {"kT = 2 eV": 4e-16, "kT = 3 eV": 3.9e-15, "kT = 5 eV": 2.8e-14, "kT = 10 eV": 1.5e-13}, "agreement": "Its first level, at 10.29 eV, is 4% above ωB97M-V's vertical ionisation energy. Its peak is 11% above that on Hartree–Fock's levels, and its rate at kT = 3 eV is 25% above theirs."}, "in_ωB97M-V": {"dipole_moment_D": 1.34, "mean_polarisability_Å³": 18.0}, "atoms_in_ωB97X-D3(BJ)_Å": "In 0.000 0.000 0.000; Cl -0.680 -2.122 0.562; Cl -1.447 1.742 0.322; Si 2.778 -1.261 -0.996; N 1.845 0.176 -0.744; Si 2.495 1.733 -1.121; H 2.077 -2.198 -1.908; H 4.069 -0.851 -1.604; H 3.039 -1.968 0.282; H 1.480 2.754 -0.760; H 3.741 1.990 -0.356; H 2.813 1.848 -2.567", "run_times": ["ωB97X-D3(BJ) relaxations of a neutral species, with its vibrations, and its single points in four functionals and with spin–orbit coupling, and its ions at that structure, its Hartree–Fock orbitals and its dipole in small fields, in PySCF (12 atoms): 748 s on 8 vCPUs (AMD EPYC).", "ωB97X-D3(BJ) single points of a neutral and its cation, with the neutral's Hartree–Fock orbitals and G0W0 levels, in PySCF (12 atoms): 136 s on 8 vCPUs (Intel Xeon)."]}